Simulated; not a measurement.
{"formula": "Al2AmTe4", "space_group": "P4/nbm", "property": "relaxed structure and formation energy", "method": {"name": "r²SCAN+rVV10", "program": "dft", "known_error": "On compounds of Pa to Cm in our tests, with or without rVV10, it missed over 50 measured formation enthalpies by 0.07 to 0.08 eV per atom and 147 volumes by 2.2% on average."}, "notes": ["DFT took every step of the relaxation. No distortion of lower symmetry was looked for, except any that an order of spins or orbitals brings, so the crystal may be unstable against one.", "The values with spin–orbit coupling rest on a further run, with no atom moved and the spins started along c. All the others leave it out. With Pa to Cm we haven't tested the coupling's effect on the formation energy against measurement, and it can differ much between functionals and between programs.", "The hull is built from a list of measured and predicted phases of these elements, in the same method. Most of those were relaxed by a learned potential and then loosely by DFT, which in a few left the potential's cell as it was.", "In our tests the cohesive energies of Th to Cm missed by up to 1 eV per atom.", "The density takes Am's mass number as 243.", "A label such as Al1 counts that element's sites, in the structure's order.", "Nearly all the compounds of Am from which the hull is built are copies of like elements' compounds, so a missing competing phase is likelier than usual.", "A partly filled 5f shell has several states in r²SCAN, and a calculation can end in one that is up to 0.1 eV per atom above the lowest, with another gap and another ranking of the magnetic orders. In our tests against measurement, r²SCAN bound trivalent americium too weakly, by about 0.8 eV for each Am atom, and tetravalent by 0.4. So it can make americium divalent where it really isn't.", "The moments on americium are the spins alone, without the orbital moment. In trivalent americium, the usual kind, the orbital moment cancels the spin, so americium may really have no moment.", "Americium has no stable isotope, so this crystal is radioactive.", "With spin–orbit coupling a gap in r²SCAN+rVV10 is usually too narrow, so it needn't be nearer the real one than the gap without.", "r²SCAN+rVV10 can choose the wrong magnetic order, or give one to a crystal that really has none."], "caution": "Some of these results are doubtful; see the notes after them.", "values": {"formation_energy_eV_per_atom": -0.877, "energy_above_hull_meV_per_atom": 0, "cohesive_energy_eV_per_atom": 3.75, "band_gap_eV": 0.21, "gap_is_direct": false, "least_direct_gap_eV": 0.33, "density_g_per_cm3": 6.04, "volume_Å3_per_atom": 31.69, "magnetic_order": "ferromagnetic", "kind_of_order_is_decided_in_this_method": false, "net_moment_μB_per_formula_unit": 7.0, "formation_energy_with_spin_orbit_eV_per_atom": -0.836, "band_gap_with_spin_orbit_eV": 0.0, "dimensions_of_bonding": 3, "is_polar": false, "nearest_neighbours_Å": {"Al–Te": 2.63, "Am–Te": 3.43}, "neighbours": {"Al1": "4 Te at 2.63 Å [AlTe₄ tetrahedron, angles 101 to 114°]", "Al2": "4 Te at 2.64 Å [AlTe₄ tetrahedron, angles 100 to 114°]", "Am": "8 Te at 3.43 Å", "Te": "2 Al at 2.63 and 2.64 Å (79° apart) and 2 Am at 3.43 Å"}, "shortest_distances_of_other_pairs_Å": {"Al–Al": 3.36}, "lowest_mixture_of_other_formulas": [{"formula": "Al2Te3", "space_group": "P2_1/c", "share_of_atoms": 0.714, "formation_energy_eV_per_atom": -0.526, "structure_is_from": "the Materials Project"}, {"formula": "AmTe", "space_group": "Fm-3m", "share_of_atoms": 0.286, "formation_energy_eV_per_atom": -1.71, "structure_is_by_analogy": true}], "energy_above_that_mixture_meV_per_atom": -12}, "structure": {"origin_choice": 2, "cell": {"a": 8.125, "c": 6.72}, "sites": [["Al", "2c", 0.75, 0.25, 0], ["Al", "2d", 0.75, 0.25, 0.5], ["Am", "2a", 0.25, 0.25, 0], ["Te", "8m", 0.0735, 0.9265, 0.2486]], "relaxed_in": "r²SCAN+rVV10", "before_relaxation": {"source": "a guess, made by putting other elements into another crystal's structure, with its cell estimated from like compounds, by learned potentials and a fit to DFT's volumes", "space_group": "P4/nbm", "origin_choice": 2, "cell": {"a": 8.292, "c": 6.723}, "sites": [["Al", "2c", 0.75, 0.25, 0], ["Al", "2d", 0.75, 0.25, 0.5], ["Am", "2a", 0.25, 0.25, 0], ["Te", "8m", 0.0775, 0.9225, 0.248]]}}, "notes_on_the_results": {"notes": ["Through its 4 Te, Al1 shares edges with 2 Al and 4 Am. Through its 4 Te, Al2 shares edges with 2 Al, and corners with 8 Am. Through its 8 Te, Am shares edges with 4 Al and 4 Am, and corners with 8 Al.", "The formation energy is relative to fcc Al, double hcp Am (antiferromagnetic in r²SCAN+rVV10, unlike the real metal) and trigonal Te.", "Another structure of this formula, one built by analogy with a form of EuGa₂Te₄, in space group Cccm, lies 2 meV per atom above the crystal, which counts as a tie, and has nearly the same volume.", "The relaxed crystal is itself among the listed phases, one built by analogy with a form of BaAl₂Te₄.", "The magnetic order is undecided, since the lowest states are too close to rank with confidence.", "The gap depends on the order: in r²SCAN+rVV10 and on the same k-points, another state, with opposed spins and no net moment, has a gap that is 0.16 eV wider.", "The band gap is indirect, from M to Γ. Both edges of the gap belong to the majority spin. The least direct gap within one spin lies at Γ.", "With spin–orbit coupling it has no gap, as the valence and conduction bands, of both spins together, touch.", "In r²SCAN+rVV10, a gap as narrow as this crystal's is often half the real one, or less."]}, "run_times": {"relaxation_and_ground_state": ["r²SCAN+rVV10 single point, 4 runs (14 atoms, spin-polarised): from 46 s (36 k-points, light settings) to 77 s (32 k-points, light settings) on 4 vCPUs, summing to 3.7 min.", "r²SCAN+rVV10 single point, 8 runs (spin-polarised): from 25 s (28 atoms, 18 k-points, light settings) to 2.6 min (28 atoms, 64 k-points) on 16 vCPUs (Intel Xeon), summing to 8.2 min.", "r²SCAN+rVV10 relaxation (14 atoms, 54 k-points, spin-polarised, 7 steps): 2.8 min on 16 vCPUs (Intel Xeon).", "r²SCAN+rVV10 single point with band energies, 3 runs (14 atoms, spin-polarised): from 39 s (36 k-points, bands at 13 k-points) to 82 s (128 k-points, bands at 55 k-points) on 16 vCPUs (Intel Xeon), summing to 2.9 min.", "r²SCAN+rVV10+SOC single point with band energies (14 atoms, 36 k-points, bands at 13 k-points): 4.1 min on 16 vCPUs (Intel Xeon).", "Together these used 5.0 vCPU-hours."]}}